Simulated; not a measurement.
{"property": "core-level binding energies and their shifts (XPS)", "surface": "bare CoSi₂(111), ending in a Si–Co–Si trilayer", "species": "SiH3(NMe2) ((dimethylamino)silane), adsorbed whole. Its N is bonded to 1 Si of the surface.", "structure_from": "r²SCAN+rVV10 in our DFT code relaxed it, after a search with a learned potential. It's the lowest structure found in which the adsorbate stays whole, but the search also met a lower product of a reaction. In that functional it lies at -1.19 eV from the clean slab and the free adsorbate.", "series": ["Core levels after adsorption of the dimethylaminosilanes on bare CoSi₂(111), ending in a Si–Co–Si trilayer, changing the number of amino groups", "Core levels after adsorption of the monoaminosilanes on bare CoSi₂(111), ending in a Si–Co–Si trilayer, changing the amino group", "Core levels after adsorption of SiH3(NMe2) on bare silicides and aluminides, changing the compound"], "slab": "The slab was cut from the bulk crystal, with 3 Si–Co–Si trilayers. The lowest is held at the bulk's places. Here its cell has 55 Si, 27 Co, 9 H, 2 C and N in all, on 1.10 nm², which makes 0.91 of the added species per nm².", "definition": "A binding energy is the energy that takes one electron out of that atom's core shell, with the other electrons relaxed and the nuclei held, as in the main line of an X-ray photoelectron spectrum (XPS). It counts from the Fermi level. For a shift from a gas, the clean face's work function is added. A shift is this line less the other, so that a positive one is a higher binding energy. Its initial-state part is the change in the depth of the shell's Kohn–Sham level without a hole, and its final-state part is the rest, which is negative where the hole is better screened. Satellites, multiplets and vibrations are left out.", "method": "Plane-wave PAW DFT in VASP 6.6.1, in r²SCAN, RPBE and PBEsol, all on that one structure, with a cutoff of 450 eV, real-space projectors, Gaussian smearing of 0.15 eV, a shifted 3×3 mesh, and the Coulomb kernel cut off across the vacuum. The PAW files are Si_GW, Co, H, C and N_GW. Each energy is the difference of two self-consistent total energies, with and without the hole (ΔSCF). The hole is spherical and has no spin, and the rest of the core is frozen. The runs have no spin. The electron goes to the Fermi level. Our own classical correction, for a charge and its mirror image with the calculated dipole, takes out the repulsion of the hole's periodic images. Charges are Bader's, from critic2, and count the hole's own. They're only a rough guide to a shift, since a hole makes its atom's basin swell, and the border between two atoms of one element moves easily. So a species' gain of Bader electrons overstates what the hole draws from the slab, most of all where its atom is bonded to the surface. A bond here is a distance within about 0.4 Å of the sum of two covalent radii.", "scale": "The calculation gives only differences, so each functional is made to match one measured line of each element, which no shift depends on: Si 2p3/2 at 107.1 eV in SiH4 gas (our estimate from the 107.3 eV that Ozaki et al., 2016 give for Si 2p, which we take for the doublet's centre); N 1s at 405.52 eV in NH3 gas (as given by Jana and Herbert, 2023); C 1s at 290.84 eV in CH4 gas (as given by Wang and Chong, 2025); Co 2p3/2 at 778.06 eV from the Fermi level in CoTe₂ (as given by Shelke et al., 2025).", "known_errors": "Our lab check was on faces of metals, clean and with atoms or small molecules. r²SCAN missed 19 measured shifts of the substrate's own top atoms by 0.07 eV on average, or 20% of their mean size (RPBE by 0.06 eV and PBEsol by 0.06 eV), and by 0.1 at most, and had the right sign in 15 of the 15 of 0.2 eV or more. It missed 34 binding energies by 0.20 eV on average, or 0.05% (RPBE by 0.26 eV and PBEsol by 0.27 eV), and by 0.7 at most. In a change of those from one species or surface to another it missed by 0.29 eV, or 23% of the changes' mean size. That met our own marks. It had no case like this one, with such a species on this sort of substrate, so these values' errors may be larger. The scale of Co is set in a metallic crystal, and carries over to other materials less well. On such scales r²SCAN's binding energies of gases were off from measurements by -0.1 to +0.1 eV for Sn, -1.2 to -0.3 eV for Ti, -1.1 to -0.3 eV for Cr, +0.3 to +0.4 eV for Fe and +0.2 to +0.9 eV for Co (at most 0.3%), and no other element was tested. A distance between such a line and another element's has that error too, and shifts between like compounds should be surer. On the molecules by which we chose the PAW files, r²SCAN's shifts differed on average from those of all-electron PySCF, whose whole core relaxes, by 0.18 eV for Si (7%; 6 molecules; 0.11 eV in the final-state part alone), 0.04 eV for N (1%; 8 molecules; 0.02 eV in the final-state part alone), 0.05 eV for C (1%; 10 molecules; 0.03 eV in the final-state part alone) and 0.04 eV for Co (5%; 2 molecules; 0.17 eV in the final-state part alone). In tests on Al, Cu or Ru, a line moved by 0.02 eV on average and 0.07 at most with the holes twice as far apart, at the same coverage (6 holes, in PBEsol); by 0.01 eV on average and 0.02 at most with a finer k-mesh (6 holes, in PBEsol); by 0.04 eV on average and 0.14 at most with a cutoff of 600 eV and exact projectors (6 holes, in r²SCAN). At the top of a tall species the holes' distance moved one by 0.11 eV. No thicker slab of a metal was tested. No shift of a surface species from a free molecule was checked against measurements, and such a one also has the error of the face's vacuum level. The lines are for this coverage, and include the field of the species in the other cells. In three PBEsol tests outside metals, a quarter of the coverage moved a line by 0.14 to 0.37 eV, or 14 to 27% of the species' change to the vacuum level. A line also depends on its structure: bonds 0.02 Å shorter moved one molecule's Hf 4f by 0.22 eV.", "substrate": {"about": "Its own lines are of a hole in a supercell of 81 atoms of the bulk crystal, at the slab's calculated lattice. The scales' crystals have lattices of their own, so even a pure metal's line can differ a little from the one that sets its scale.", "binding_energy_eV": {"Co 2p3/2": {"r²SCAN": 778.54, "RPBE": 778.61, "PBEsol": 778.59}, "Si 2p3/2": {"r²SCAN": 99.39, "RPBE": 99.5, "PBEsol": 99.58}}, "clean_face's_work_function_eV": {"r²SCAN": 5.29, "RPBE": 5.06, "PBEsol": 5.2}, "work_function_with_the_species_in_r²SCAN_eV": 4.04}, "lines": [{"line": "Si 2p3/2", "atom": "Si1", "which_is": "Si in SiH3(NMe2), bonded to 3 H and N", "atoms_like_it_with_itself": 1, "bond_lengths_ang": {"H": [1.47, 1.47, 1.49], "N": [1.82]}, "height_over_the_clean_face's_outermost_heavy_atom_ang": 2.8, "binding_energy_eV": {"r²SCAN": 101.28, "RPBE": 101.28, "PBEsol": 101.2}, "shifts": [{"from": "the substrate's own line", "eV": {"r²SCAN": 1.89, "RPBE": 1.78, "PBEsol": 1.63}, "initial-state_part_in_r²SCAN_eV": 0.42, "final-state_part_in_r²SCAN_eV": 1.47}, {"from": "free SiH3(NMe2)'s Si bonded to 3 H and N", "eV": {"r²SCAN": -0.14, "RPBE": -0.32, "PBEsol": -0.28}, "initial-state_part_in_r²SCAN_eV": 2.06, "final-state_part_in_r²SCAN_eV": -2.2}], "in_r²SCAN": {"bader_charge_without_and_with_the_hole_e": [2.69, 1.81], "species'_gain_of_bader_electrons_with_the_hole": 0.5, "correction_for_the_hole's_images_already_included_eV": -0.05}}, {"line": "N 1s", "atom": "N2", "which_is": "N in SiH3(NMe2), bonded to 2 C and Si, and to Si of the surface", "atoms_like_it_with_itself": 1, "bond_lengths_ang": {"C": [1.49, 1.5], "Si": [1.82], "surface Si": [2.01]}, "height_over_the_clean_face's_outermost_heavy_atom_ang": 2.1, "binding_energy_eV": {"r²SCAN": 399.88, "RPBE": 399.9, "PBEsol": 400.01}, "shifts": [{"from": "free SiH3(NMe2)'s N bonded to 2 C and Si", "eV": {"r²SCAN": 0.83, "RPBE": 0.65, "PBEsol": 0.71}, "initial-state_part_in_r²SCAN_eV": 3.54, "final-state_part_in_r²SCAN_eV": -2.71}], "in_r²SCAN": {"bader_charge_without_and_with_the_hole_e": [-1.61, -1.39], "species'_gain_of_bader_electrons_with_the_hole": 0.38, "correction_for_the_hole's_images_already_included_eV": -0.04}}, {"line": "C 1s", "atom": "C3", "which_is": "C in SiH3(NMe2), bonded to 3 H and N", "atoms_like_it_with_itself": 2, "bond_lengths_ang": {"H": [1.09, 1.09, 1.09], "N": [1.5]}, "height_over_the_clean_face's_outermost_heavy_atom_ang": 2.6, "binding_energy_eV": {"r²SCAN": 285.77, "RPBE": 285.78, "PBEsol": 285.74}, "shifts": [{"from": "free SiH3(NMe2)'s C bonded to 3 H and N", "eV": {"r²SCAN": -0.48, "RPBE": -0.64, "PBEsol": -0.59}, "initial-state_part_in_r²SCAN_eV": 1.77, "final-state_part_in_r²SCAN_eV": -2.25}], "in_r²SCAN": {"bader_charge_without_and_with_the_hole_e": [0.24, -0.83], "species'_gain_of_bader_electrons_with_the_hole": 0.36, "correction_for_the_hole's_images_already_included_eV": -0.06}}, {"line": "Si 2p3/2", "atom": "Si4", "which_is": "surface Si bonded to 3 Co, and to N of the species", "atoms_like_it_with_itself": 1, "bond_lengths_ang": {"Co": [2.29, 2.3, 2.3], "species N": [2.01]}, "height_over_the_clean_face's_outermost_heavy_atom_ang": 0.1, "binding_energy_eV": {"r²SCAN": 99.39, "RPBE": 99.49, "PBEsol": 99.58}, "shifts": [{"from": "the substrate's own line", "eV": {"r²SCAN": 0.0, "RPBE": -0.01, "PBEsol": 0.01}, "initial-state_part_in_r²SCAN_eV": 0.11, "final-state_part_in_r²SCAN_eV": -0.11}], "in_r²SCAN": {"bader_charge_without_and_with_the_hole_e": [0.84, 0.0], "correction_for_the_hole's_images_already_included_eV": 0.0}}], "agreement_of_the_functionals": {"shifts_whose_sign_they_agree_on": 4, "shifts_whose_sign_they_disagree_on": 0, "other_shifts_within_0.1_eV_of_zero_in_one_or_more": 1, "their_mean_span": "0.16 eV, or 24% of the shifts' mean size"}, "clean_face's_top_atoms'_binding_energies_in_r²SCAN_eV": ["Si bonded to 3 Co and 3 Si, 0.0 Å deep: 98.54", "Si bonded to 4 Co and 3 Si, 1.4 Å deep: 99.23", "Si bonded to 4 Co, 2.9 Å deep: 99.33"], "structure": {"about": "In Å, with z along the outward normal. The atoms with lines are numbered, and the rest of the species and the slab's nearest atoms follow.", "cell_ang": [[11.259, 0.0, 0.0], [-5.629, 9.75, 0.0], [0.0, 0.0, 22.0]], "atoms": ["Si1 0.00 0.00 0.00", "N2 -1.08 1.27 -0.75", "C3 -0.67 2.60 -0.22", "Si4 -1.00 1.26 -2.76", "H 1.33 0.08 -0.63", "H -0.68 -1.30 -0.09", "H 0.07 0.43 1.42", "C -2.46 0.98 -0.26", "H -3.11 1.82 -0.52", "H -2.45 0.85 0.83", "H -2.85 0.08 -0.73", "H -1.24 3.38 -0.73", "H -0.86 2.65 0.85", "H 0.39 2.76 -0.42", "Co -0.98 -0.90 -3.53", "Co -2.86 2.35 -3.56", "Co 0.88 2.33 -3.53", "Si -2.86 0.17 -4.27", "Si -0.98 3.43 -4.27", "Si 0.90 0.17 -4.27", "Si -2.87 4.51 -2.87", "Si 2.77 1.27 -2.88", "Si -4.76 1.27 -2.90", "Si -2.86 -1.99 -2.86", "Si 0.90 4.52 -2.88", "Si 0.89 -2.00 -2.89", "Co 2.78 -0.91 -3.52", "Co -4.74 -0.91 -3.50", "Co -0.98 5.60 -3.49"]}, "run_times": ["the ground state of a slab in VASP, in PBEsol and then RPBE and then r²SCAN (94 atoms): 2,085 s on 16 vCPUs (AMD EPYC).", "a core hole of a slab in VASP, in PBEsol and then RPBE and then r²SCAN, 4 runs (94 atoms): 1,005 to 3,040 s each on 16 vCPUs (AMD EPYC, Intel Xeon)."]}